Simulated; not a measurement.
{"formula": "KHg2AuCl8", "space_group": "P-1", "property": "orbital make-up of the electronic states", "method": {"name": "r²SCAN+rVV10, with Löwdin's projections of the states", "program": "our DFT code", "known_error": "In our tests on 61 crystals, our DFT code and VASP agreed within 0.05 eV on a centre and 1 point on a share nine times in ten, but another choice of orbitals often changes a share by 10 to 60% of itself, and typically moves a centre by 0.1 eV, or by 0.3 for an early metal's d and 0.7 for a metal's p."}, "notes": ["Our DFT code projects the states on free atoms' orbitals, made orthogonal by Löwdin's method, and our own script averages over energy, so counts and shares are approximate.", "A shell's centre is the mean energy of the middle 80% of its filled states, over all its element's atoms, and its marks are the means around their 10% and 90% points. Its count includes its share of the bonds, so a formally empty shell has one too.", "Energies are from the valence-band top, and states are counted down to −12 eV, or −17 for K 3p, Hg 5d and Cl 3p. A shell may have gaps between its marks, so its centre is a mean and needn't be a level. Weight in a distant band can pull a mark far out, and the centre too.", "The shares of the highest filled and the lowest empty state are means over any states that are degenerate with them. Those within 0.3 eV can differ, since a flatter band nearby can outweigh that state.", "The rest of the states lies in shells that aren't named, such as most elements' outer s, or in no orbital, as between the atoms. Most metals' empty p shells aren't projected on, so their neighbours' counts and shares take in part of that weight.", "These states are calculated without spin–orbit coupling, which would split Au 5d and Hg 5d.", "The remaining notes are on the crystal's structure and ground state.", "In our tests on compounds of Rh, Ir, Pd, Pt or Au with oxygen or a halogen, the gap in r²SCAN+rVV10 was typically 30 to 50% narrower than HSE06's, which may itself be too wide."], "caution": "The crystal's structure or ground state is in some doubt; see the notes after the results.", "structure": {"cell": {"a": 6.252, "b": 7.26, "c": 8.257, "alpha": 82.93, "beta": 64.4, "gamma": 86.62}, "sites": [["K", "1a", 0, 0, 0], ["Hg", "2i", 0.4729, 0.5118, 0.2703], ["Au", "1b", 0, 0, 0.5], ["Cl", "2i", 0.2305, 0.8595, 0.6354], ["Cl", "2i", 0.2938, 0.9218, 0.2288], ["Cl", "2i", 0.214, 0.3815, 0.5537], ["Cl", "2i", 0.2471, 0.3839, 1.0166]], "relaxed_in": "r²SCAN+rVV10", "starting_structure": "a calculated one from the Alexandria database"}, "values": {"filled_shells": {"K 3p": {"electrons_per_atom": 6.0, "centre_eV": -11.58, "lower_mark_eV": -11.6, "upper_mark_eV": -11.5}, "Hg 5d": {"electrons_per_atom": 9.9, "centre_eV": -5.45, "lower_mark_eV": -6.3, "upper_mark_eV": -4.0}, "Au 5d": {"electrons_per_atom": 9.0, "centre_eV": -3.56, "lower_mark_eV": -5.3, "upper_mark_eV": -0.8}, "Cl 3p": {"electrons_per_atom": 5.5, "centre_eV": -1.64, "lower_mark_eV": -4.3, "upper_mark_eV": -0.4}}, "shares_within_0.3_eV_of_the_valence_band_top_percent": {"Cl 3p": 88, "Au 5d": 8, "Hg 5d": 2, "the rest": 1}, "shares_within_0.3_eV_of_the_conduction_band_bottom_percent": {"Cl 3p": 63, "Au 5d": 32, "the rest": 5}, "shares_of_the_highest_filled_state_percent": {"Cl 3p": 86, "Au 5d": 12, "Hg 5d": 1, "the rest": 1}, "shares_of_the_lowest_empty_state_percent": {"Cl 3p": 62, "Au 5d": 32, "the rest": 5}}, "ground_state": {"method": "r²SCAN+rVV10", "program": "our DFT code", "energy_above_hull_meV_per_atom": 48, "magnetic_order": "none"}, "notes_on_the_results": {"notes": ["The highest energy at which K 3p holds most of the states is −11.46 eV, and the next band begins 4.95 eV above that.", "The remaining notes are on the crystal's structure and ground state.", "The crystal's relaxation moved far from the starting structure."]}, "run_times": {"this_property": ["Our DFT code, r²SCAN+rVV10 single point with density of states (12 atoms, 80 k-points, 640-point k-mesh for the density of states): 1.8 min on 16 vCPUs (Intel Xeon)."]}}